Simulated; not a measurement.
{"formula": "Zr5FeRu4", "space_group": "P4/mmm", "property": "plasma frequency and Fermi velocity", "method": {"name": "r²SCAN", "program": "The DFT code and BoltzTraP2 26.3.1", "known_error": "In our tests on 28 metals, its plasma frequencies missed the measured ones by 13% in the median and were mostly too high, most of all in the magnets Fe and FeSn, at 1.7 and 2.6 times the measured."}, "notes": ["BoltzTraP2 interpolated the bands from 2958 irreducible k-points. The sums over the Fermi surface are at 300 K, without spin–orbit coupling. The plasma frequency is Drude's, unscreened. All electrons are taken to have one mean free path λ, which isn't calculated. Correlations that make electrons heavier are left out.", "These are the figures of the magnetic order that is given, and can change much with that order.", "The remaining notes are on the crystal's structure and ground state.", "r²SCAN puts the magnetic metals Cr, Fe and Co too low in energy beside many of their compounds, so one that has been made can seem unstable, most of all where that element is among its competing phases.", "r²SCAN can give a metal moments that are too large, or that the real one lacks, and can choose the wrong order."], "values": {"plasma_frequency_eV": 3.52, "rms_fermi_velocity_1e5_m_per_s": 4.96, "resistivity_times_mean_free_path_1e-16_ohm_m2": 22.0, "lowest_plasma_frequency_eV": 2.52, "highest_plasma_frequency_eV": 3.93, "resistivity_times_mean_free_path_along_best_axis_1e-16_ohm_m2": 17.7, "resistivity_times_mean_free_path_along_worst_axis_1e-16_ohm_m2": 42.8}, "structure": {"cell": {"a": 3.249, "c": 16.21}, "sites": [["Zr", "1a", 0, 0, 0], ["Zr", "2g", 0, 0, 0.2021], ["Zr", "2g", 0, 0, 0.4037], ["Fe", "1d", 0.5, 0.5, 0.5], ["Ru", "2h", 0.5, 0.5, 0.1007], ["Ru", "2h", 0.5, 0.5, 0.3014]], "relaxed_in": "r²SCAN", "starting_structure": "a calculated one from the Alexandria database"}, "ground_state": {"method": "r²SCAN", "program": "dft", "energy_above_hull_meV_per_atom": 22, "magnetic_order": "antiferromagnetic"}, "notes_on_the_results": {"notes": ["The plasma frequency is 3.93 eV in the ab plane and 2.52 along c, with a root mean square of 3.52. On their own k-mesh, these sums have 0.33 states per eV and atom at the Fermi level.", "The resistivity times λ is 17.7 × 10⁻¹⁶ Ω m² in the ab plane and 42.8 along c, with a harmonic mean of 22.0."]}, "run_times": {"this_property": ["r²SCAN single point with band energies, 24 runs (20 atoms, 242 k-points, spin-polarised): from 46 s (bands at 36 k-points) to 2.9 min (bands at 320 k-points) on 16 vCPUs (AMD EPYC), summing to 47 min.", "BoltzTraP2, band interpolation and Boltzmann transport, 6 runs (20 atoms): from 6 s (28 bands, 36 irreducible k-points) to 97 s (32 bands, 2,958 irreducible k-points) on 4 vCPUs (AMD EPYC), summing to 2.5 min.", "Together these used 13 vCPU-hours."]}}